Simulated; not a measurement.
{"formula": "MgHf2O5", "space_group": "Cmcm", "property": "surface energy and band edges", "of": {"face": "(0 0 1)", "termination": "half a plane of MgO, with O at 1.42 Å beneath it as cut"}, "method": {"name": "r²SCAN on a slab, with HSE06 for the band edges that are marked so", "program": "dft", "known_error": "In our tests on ten faces, ionisation energies were on average 0.4 eV off in HSE06 and 0.8 in r²SCAN, and up to 1.1 and 1.7 too low (MgO), and seven faces' affinities 0.3 and 0.4 eV off on average, and up to 0.9 and 1.2; the surface energy is untested."}, "notes": ["The band edges are the crystal's own, and leave out the face's states in the gap.", "The cut leaves half of one plane on each side, and a face that ends in a whole plane can have very different values.", "The cut breaks 9.8 Mg–O (2.00 to 2.27 Å) and 4.9 Hf–O (2.11 Å) bonds per nm², for the two new faces together.", "The slab is bare and stoichiometric. A learned potential (PET-OMat) chose its cut and starting positions, from which r²SCAN relaxed it, with its middle held. A reconstruction may have been missed.", "The values leave out spin–orbit coupling.", "The remaining notes are on the crystal's structure and ground state.", "The gap in r²SCAN is typically 20 to 30% too narrow, by our tests."], "caution": "Some of these results are doubtful; see the notes after them.", "structure": {"cell": {"a": 3.953, "b": 10.297, "c": 10.407}, "sites": [["Mg", "4c", 0, 0.1854, 0.25], ["Hf", "8f", 0, 0.1369, 0.5684], ["O", "4c", 0, 0.7717, 0.25], ["O", "8f", 0, 0.0491, 0.1136], ["O", "8f", 0, 0.3063, 0.0672]], "relaxed_in": "r²SCAN", "starting_structure": "a guess, made by putting other elements into another crystal's structure, and relaxing or resizing it with learned potentials", "slab": {"atoms": 64, "thickness_A": 20.8, "surface_cell": {"a": 3.95, "b": 10.3, "gamma": 90.0}}}, "values": {"surface_energy_J_per_m2": 1.24, "ionisation_energy_eV": 6.31, "electron_affinity_eV": 0.89, "ionisation_energy_hse06_eV": 7.05, "electron_affinity_hse06_eV": 0.59, "gap_at_face_eV": 4.61, "filled_surface_states_above_valence_top_eV": 0.33, "empty_surface_states_below_conduction_bottom_eV": 0.47, "tensile_surface_stress_averaged_over_directions_N_per_m": 0.3, "outer_atoms_move_out_from_slab_middle_A": {"Mg": -0.23, "O": -0.13}}, "ground_state": {"method": "r²SCAN", "program": "dft", "energy_above_hull_meV_per_atom": 42, "magnetic_order": "none"}, "notes_on_the_results": {"notes": ["The lowest of the face's empty states lies only 1.36 eV under the vacuum level, and so may reach well outside the face.", "Another cut of this face gives 1.18 J/m², as the mean of its two sides."]}, "run_times": {"this_property": ["The learned potential PET-OMat, first guess at the structure, which DFT may not use (16 atoms): 8 s on 4 vCPUs (Intel Xeon).", "The learned potential PET-OMat, screening and relaxations of candidate slabs, 3 runs (at most 128 atoms): from 58 s (1 face) to 9.5 min (15 faces) on 16 vCPUs (AMD EPYC), summing to 12 min.", "r²SCAN relaxation in a fixed cell, 7 runs (cell with vacuum): from 22 s (32 atoms, 10 k-points, 5 steps) to 84 s (144 atoms, 4 k-points, 8 steps) on 16 vCPUs (AMD EPYC), summing to 5.2 min.", "r²SCAN relaxation in a fixed cell (16 atoms, 15 k-points, cell with vacuum, 6 steps): 33 s on 4 vCPUs (AMD EPYC).", "r²SCAN single point, 8 runs (cell with vacuum): from 17 s (32 atoms, 36 k-points) to 56 s (144 atoms, 4 k-points) on 16 vCPUs (AMD EPYC), summing to 4.2 min.", "r²SCAN single point, 9 runs: from 10 s (16 atoms, 16 k-points, cell with vacuum) to 56 s (32 atoms, 12 k-points, cell with vacuum) on 4 vCPUs (AMD EPYC), summing to 4.0 min.", "r²SCAN single point with band energies, 4 runs (cell with vacuum): from 43 s (32 atoms, 36 k-points, bands at 43 k-points) to 2.2 min (144 atoms, 4 k-points, bands at 12 k-points) on 16 vCPUs (AMD EPYC), summing to 5.4 min.", "r²SCAN single point with band energies, 2 runs (16 atoms, bands at 1 k-point): 8 s (24 k-points) and 10 s (48 k-points) on 4 vCPUs (AMD EPYC).", "HSE06 single point with band energies (16 atoms, 24 k-points, bands at 2 k-points): 13 s on 16 vCPUs (AMD EPYC).", "HSE06 single point, 4 runs (cell with vacuum): from 35 s (16 atoms, 16 k-points) to 4.6 min (96 atoms, 4 k-points) on 16 vCPUs (AMD EPYC), summing to 8.0 min.", "Together these used 9.7 vCPU-hours.", "These runs were for 4 cuts of its faces together."]}}